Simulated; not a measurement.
{"formula": "MgRh5In4", "space_group": "P4/mmm", "property": "electric field gradients and quadrupole couplings", "method": {"name": "r²SCAN", "program": "dft", "known_error": "In our tests on 74 crystals, 83 quadrupole couplings of various elements lay typically 10% from the measured ones, and within 25% four times in five, though small ones can be far off."}, "notes": ["The gradients are for atoms at rest. Vzz is the tensor's principal value of largest size. A coupling is the size of eQVzz/h, for the isotope's tabulated quadrupole moment Q (Stone, IAEA, INDC(NDS)-0833, 2021). A site's number counts its element's sites in the structure's order.", "Spin–orbit coupling is left out, which can move the gradients at and beside In. In our tests it moved some heavy elements' by next to nothing, and Bi's in Bi₂Se₃ by over half."], "caution": "Some of these results are doubtful; see the notes after them.", "values": {"sites": {"Mg": {"Vzz_1e21_V_per_m2": 0.24, "asymmetry": 0.0, "isotope": "25Mg", "quadrupole_coupling_size_MHz": 1.16, "highest_NQR_line_MHz": 0.349}, "Rh1": {"Vzz_1e21_V_per_m2": -0.39, "asymmetry": 0.0}, "Rh2": {"Vzz_1e21_V_per_m2": -0.52, "asymmetry": 0.0}, "Rh3": {"Vzz_1e21_V_per_m2": -0.64, "asymmetry": 0.0}, "In1": {"Vzz_1e21_V_per_m2": -1.18, "asymmetry": 0.0, "Vzz_axis": "along c", "isotope": "115In", "quadrupole_coupling_size_MHz": 22.1, "highest_NQR_line_MHz": 3.68}, "In2": {"Vzz_1e21_V_per_m2": 0.18, "asymmetry": 0.0, "Vzz_axis": "along c", "isotope": "115In", "quadrupole_coupling_size_MHz": 3.32, "highest_NQR_line_MHz": 0.553}}}, "structure": {"cell": {"a": 3.189, "c": 15.844}, "sites": [["Mg", "1a", 0, 0, 0], ["Rh", "1d", 0.5, 0.5, 0.5], ["Rh", "2h", 0.5, 0.5, 0.0974], ["Rh", "2h", 0.5, 0.5, 0.2981], ["In", "2g", 0, 0, 0.1936], ["In", "2g", 0, 0, 0.3981]], "relaxed_in": "r²SCAN", "starting_structure": "a calculated one from the Alexandria database"}, "ground_state": {"method": "r²SCAN", "program": "dft", "energy_above_hull_meV_per_atom": 30, "magnetic_order": "none"}, "notes_on_the_results": {"notes": ["At In2, a coarser mesh of k-points changes the gradient by 19%.", "By Löwdin's projections, In1's p orbital along the axis of Vzz holds 0.78 electrons, and the two across it 0.71 each on average; In2's p orbital along the axis of Vzz holds 0.70 electrons, and the two across it 0.70 each on average. These counts move charge from anions to cations, so they compare only between sites with like neighbours, and to about 0.03 electron. In our tests an imbalance of under 0.2 electron followed the gradient poorly.", "At Mg, Rh1, Rh2 and Rh3, a coarser mesh of k-points may change the gradient by up to a quarter, or by 0.04 × 10²¹ V/m² where it is small."]}, "run_times": {"this_property": ["r²SCAN single point with electric field gradients (10 atoms, 2,592 k-points): 12 s on 16 vCPUs (AMD EPYC).", "r²SCAN single point with electric field gradients (10 atoms, 1,176 k-points): 22 s on 4 vCPUs (AMD EPYC).", "r²SCAN single point (10 atoms, 512 k-points): 19 s on 4 vCPUs (AMD EPYC).", "Together these used 5.9 vCPU-minutes."]}}